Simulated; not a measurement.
{"film": "amorphous In–Ga oxide (In:Ga = 1:1)", "defect": "one added H", "method": "Plane-wave PAW DFT in VASP 6.6.1, with the potentials In_d, Ga_d_GW, Zn, O and H, at 450 eV, in a periodic amorphous cell of about 72 metal atoms, made self-consistent at the one k-point (¼, ¼, ¼). Each run begins with a rough one in PBEsol, which in a charged cell gives a BRMIX warning, as it starts from neutral atoms. Every run is a single point at a structure that r²SCAN relaxed in our DFT code, in a cell that a learned potential had quenched. A defect's structure is a minimum from a search about one site. It needn't be the lowest there, nor its charge the stable one. The cell has one defect for about 100 O, and a uniform background cancels any charge. Its O are matched to the perfect film's by the least movement, which also names any vacant site, and a distance from the defect is from the nearest of that site and its H. r²SCAN and LAK are meta-GGAs, and HSE06 is a screened hybrid. A quadrupole coupling, as NMR sees it, is C_Q = eQV_zz/h, where V_zz is the largest principal value in size of the electric field gradient at the nucleus, with the atoms at rest and no spin. η is that tensor's asymmetry, from 0 to 1, and near 1 the sign of C_Q means little. Q is 2.85783 for ²H, −25.58 for ¹⁷O, 772 for ¹¹⁵In, 107 for ⁷¹Ga and 122 for ⁶⁷Zn, in mb (Pyykkö, Mol. Phys. 116, 1328, 2018), the last good to 8%. The cores are frozen, so their polarisation is left out. The atoms described are any H, any hydroxyl's O, the nearest metal to any H on metal and, where electrons are trapped, the nearby metal or pair of metals whose spheres gain most s electrons in r²SCAN. Beside an H, those must also match the metals that hold the electrons in our DFT code. If that leaves no O or no metal, the most changed one is added, which is that within 4 Å whose 1s level the defect moves most, up or down. In, Ga and Zn count as bonded to O within 2.65, 2.35 and 2.5 Å, and to H within 2.45, 2.2 and 2.25, and H to O within 1.3.", "film's_making": "The film is modelled by 8 cubic, periodic and stoichiometric cells of 180 atoms, with no surface and no hydrogen of their own. A learned potential cooled each from a melt, at 10 K/ps from 1,900 to 700 K, at no pressure. r²SCAN relaxed the cells to zero pressure, though a cube keeps a shear stress of about 1 GPa, and aged them: it put a vacancy (neutral, and +2) or a proton at each O, or a hydride beside each metal atom, relaxed, undid that and relaxed again, and kept any form that was over 0.04 eV lower with no O–O or metal–metal bond. A wider search can still find lower ones. A sputtered or ALD film isn't made so, and its structure may differ.", "known_errors": "Against PySCF's r²SCAN with all electrons in 11 small molecules, the gradients at In, Ga and Zn were on average 10 to 12% too small with the usual potentials, and 2 to 4% with semicore ones, which free the next s and p shells. With either they were about 4% too small at O, and 3% too large at H. In four cells of amorphous InGaZnO₄, semicore potentials raised In's by 10%, Ga's by 9% and Zn's by 4%. No value here is corrected for that. In five defects' cells with the usual potentials, a cutoff of 600 eV or four k-points moved an element's in r²SCAN by under 1% on average. No larger cell was tried, and no second code has repeated a film.", "lab_check": "Against seven measured couplings of Zn, Ga and O in crystalline oxides and hydroxides, r²SCAN's median miss was 20%, which misses our bar of 15%, LAK's 20% and HSE06's 18%. r²SCAN's were 20 to 26% too small at three Ga, 43% at the one Zn, and up to 17% too large at three O. With semicore potentials, which we tried afterwards, its median miss was 18%. We found none at In or H, or in a film.", "series": "Quadrupole couplings: added H atoms in amorphous In–Ga oxide (In:Ga = 1:1)", "cell": {"name": "cell 4, site 163", "atoms_with_no_defect": "In36 Ga36 O108", "side_Å": 13.31, "film's_density_g/cm³": 6.02}, "charge": "−1", "hydrogen_is": "H on metal", "atoms_within_4_Å_of_the_defect_or_described_below,_by_their_numbers_in_this_cell,_xyz_in_Å": "H 180: 0.00 0.00 0.00; In 23: 0.84 1.37 0.59; In 27: -0.83 -1.37 1.16; O 82: -0.37 -2.02 -0.90; O 113: 2.22 1.48 -1.05; O 135: -0.98 0.25 2.71; O 173: -2.73 -0.69 0.64; O 123: -1.94 -0.14 -2.31; O 149: 0.92 -2.28 1.81; O 99: -0.27 2.96 1.11; Ga 36: 2.20 0.20 -2.37; O 163: -2.26 2.26 -0.82; O 178: 2.41 -1.56 -1.74; O 133: 2.51 1.61 1.75; Ga 38: -1.70 -2.01 -2.29; In 4: -3.35 0.51 -0.91; Ga 58: -0.87 0.87 -3.39; Ga 43: 0.96 -2.85 -2.00; O 134: 0.80 0.16 -3.54; O 161: -2.02 -3.16 1.33", "about_this_form": ["This form came from a search for H on metal, which usually isn't the lowest at this charge: in r²SCAN a hydroxyl beside a metal–metal bond is often lower.", "The film doesn't go back once this defect is undone, so its changes include a lasting rearrangement."], "nuclei": [{"nucleus": "²H of atom 180", "is": "an H on metal", "neighbours_(and_how_many_O_each_metal_has)": "In at 1.71 Å (3 O), In at 1.98 Å (5 O); nearest O at 2.24 and 2.87 Å", "C_Q_MHz": {"r²SCAN": 0.072, "LAK": 0.075, "HSE06": 0.072}, "η": {"r²SCAN": 0.3, "LAK": 0.29, "HSE06": 0.3}}, {"nucleus": "¹⁷O of atom 149", "is": "the most changed O within 4 Å", "neighbours_(and_how_many_O_each_metal_has)": "Ga at 1.84 Å (4 O), Ga at 1.88 Å (4 O), In at 2.08 Å (5 O)", "from_the_defect_Å": 3.06, "in_the_perfect_film": "Ga at 1.82 Å (4 O), Ga at 1.85 Å (4 O), In at 2.10 Å (5 O)", "moved_from_there_Å": 0.33, "in_the_perfect_film_in_r²SCAN": {"C_Q_MHz": 5.72, "η": 0.29}, "C_Q_MHz": {"r²SCAN": 5.82, "LAK": 5.34, "HSE06": 6.09}, "η": {"r²SCAN": 0.26, "LAK": 0.32, "HSE06": 0.22}}, {"nucleus": "¹¹⁵In of atom 23", "is": "the nearest metal to an H on metal", "neighbours": "O at 2.00, 2.05 and 2.14 Å; H at 1.71 Å; nearest metal In at 3.19 Å", "from_the_defect_Å": 1.71, "in_the_perfect_film": "O at 2.00, 2.02, 2.10 and 2.14 Å; nearest metal In at 3.19 Å", "moved_from_there_Å": 0.18, "in_the_perfect_film_in_r²SCAN": {"C_Q_MHz": 321, "η": 0.98}, "C_Q_MHz": {"r²SCAN": 406, "LAK": 399, "HSE06": 424}, "η": {"r²SCAN": 0.67, "LAK": 0.67, "HSE06": 0.67}}], "other_atoms_within_4_Å": {"columns": "the atom (and its neighbours), its distance from the defect in Å, C_Q in MHz in the perfect film in r²SCAN, the same here in r²SCAN, LAK and HSE06, and η here in r²SCAN", "rows": ["In 27 (5 O and 1 H, was 5 O) 1.98 182 -197 -195 -207 0.56", "O 82 (InGa2, was In2) 2.24 5.78 5.17 4.91 5.34 0.31", "O 113 (In2Ga) 2.86 4.67 4.85 4.45 5.08 0.58", "O 135 (InGa2) 2.89 4.19 4.50 4.17 4.71 0.47", "O 173 (In2Ga) 2.89 3.27 3.14 2.91 3.34 0.10", "O 123 (InGa2) 3.02 6.33 6.21 5.85 6.38 0.39", "O 99 (In2Ga) 3.17 5.62 5.17 4.72 5.39 0.11", "Ga 36 (4 O) 3.24 -12.1 -9.4 -9.4 -9.9 0.28", "O 163 (In3) 3.30 4.36 4.29 3.98 4.48 0.24", "O 178 (InGa2) 3.36 6.42 6.19 5.70 6.47 0.19", "O 133 (In2Ga) 3.46 5.12 5.14 4.66 5.45 0.53", "Ga 38 (5 O, was 4 O) 3.49 14.6 -9.1 -9.1 -9.5 0.13", "In 4 (5 O) 3.51 237 245 241 257 0.12", "Ga 58 (4 O) 3.60 21.1 20.2 20.2 21.3 0.36", "Ga 43 (5 O, was 4 O) 3.61 6.9 -17.4 -17.7 -18.1 0.70", "O 134 (InGa2) 3.63 5.10 4.87 4.56 5.06 0.71", "O 161 (In3Ga) 3.98 2.12 -1.74 -1.59 -1.87 0.66"]}, "run_times": ["r²SCAN ground state, with core levels and field gradients, in VASP, 2 runs (180 to 181 atoms): 673 to 800 s each on 16 vCPUs (AMD EPYC).", "LAK ground state, with core levels and field gradients, in VASP (181 atoms): 1,295 s on 16 vCPUs (AMD EPYC).", "HSE06 ground state, with core levels and field gradients, in VASP (181 atoms): 4,736 s on 16 vCPUs (AMD EPYC)."]}